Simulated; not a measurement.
{"formula": "Np2BrF6", "space_group": "C2/m", "property": "relaxed structure and formation energy", "method": {"name": "r²SCAN", "program": "dft", "known_error": "On compounds of Pa to Cm in our tests, with or without rVV10, it missed over 50 measured formation enthalpies by 0.07 to 0.08 eV per atom and 147 volumes by 2.2% on average."}, "notes": ["A learned potential took the relaxation's first steps, and DFT finished it. No distortion of lower symmetry was looked for, except any that an order of spins or orbitals brings, so the crystal may be unstable against one.", "The values with spin–orbit coupling rest on a further run, with no atom moved and the spins started along c. All the others leave it out. With Pa to Cm we haven't tested the coupling's effect on the formation energy against measurement, and it can differ much between functionals and between programs.", "The hull is built from a list of measured and predicted phases of these elements, in the same method. Most of those were relaxed by a learned potential and then loosely by DFT, which in a few left the potential's cell as it was.", "In our tests the cohesive energies of Th to Cm missed by up to 1 eV per atom.", "A label such as F1 counts that element's sites, in the structure's order.", "The formation energy is relative to α-Np, solid Br₂ and F₂ molecules.", "Our list of phases has no other structure of this formula, so none was compared.", "A partly filled 5f shell has several states in r²SCAN, and a calculation can end in one that is up to 0.1 eV per atom above the lowest, with another gap and another ranking of the magnetic orders. An order of the 5f electrons can distort a crystal far more here than it really does: in our tests it strained a cubic one by 3.5%.", "The moments on neptunium are the spins alone, without the orbital moment, which opposes the spin and is usually as large or larger. The real moments on neptunium, and their order, may be quite different, or they may vanish.", "Neptunium has no stable isotope, so this crystal is radioactive.", "Its two gaps alone don't show whether spin–orbit coupling has inverted the bands.", "r²SCAN can choose the wrong magnetic order, or give one to a crystal that really has none."], "caution": "Some of these results are doubtful; see the notes after them.", "values": {"formation_energy_eV_per_atom": -3.73, "energy_above_hull_meV_per_atom": 41, "cohesive_energy_eV_per_atom": 5.43, "band_gap_eV": 0.1, "gap_is_direct": false, "least_direct_gap_eV": 0.18, "density_g_per_cm3": 7.68, "volume_Å3_per_atom": 16.05, "magnetic_order": "ferromagnetic", "kind_of_order_is_decided_in_this_method": false, "net_moment_μB_per_formula_unit": 7.0, "formation_energy_with_spin_orbit_eV_per_atom": -3.702, "band_gap_with_spin_orbit_eV": 0.06, "dimensions_of_bonding": 3, "is_polar": false, "nearest_neighbours_Å": {"Np–F": 2.25, "Np–Br": 2.85}, "neighbours": {"Np": "8 F at 2.25 to 2.59 Å and 1 Br at 2.85 Å", "Br": "2 Np at 2.85 Å (180° apart)", "F1": "3 Np (2 at 2.40 and 1 at 2.56 Å)", "F2": "3 Np (2 at 2.38 and 1 at 2.59 Å)", "F3": "2 Np at 2.25 and 2.35 Å (117° apart)"}, "shortest_distances_of_other_pairs_Å": {"Np–Np": 3.93}, "lowest_mixture_of_other_formulas": [{"formula": "NpF3", "space_group": "P6_3cm", "share_of_atoms": 0.444, "formation_energy_eV_per_atom": -4.219, "structure_is_by_analogy": true}, {"formula": "NpF4", "space_group": "C2/c", "share_of_atoms": 0.417, "formation_energy_eV_per_atom": -4.0, "structure_is_from": "OQMD"}, {"formula": "NpBr4", "space_group": "C2/m", "share_of_atoms": 0.139, "formation_energy_eV_per_atom": -1.653, "structure_is_by_analogy": true}], "energy_above_that_mixture_meV_per_atom": 41}, "structure": {"cell": {"a": 11.648, "b": 4.1, "c": 7.349, "beta": 124.57}, "sites": [["Np", "4i", 0.296, 0, 0.2931], ["Br", "2a", 0, 0, 0], ["F", "4i", 0.2061, 0, 0.5399], ["F", "4i", 0.2301, 0, 0.8919], ["F", "4i", 0.4955, 0, 0.6584]], "relaxed_in": "r²SCAN", "before_relaxation": {"source": "a calculated one from the Alexandria database", "space_group": "Immm", "cell": {"a": 4.11, "b": 7.463, "c": 9.615}, "sites": [["Np", "4i", 0, 0, 0.2963], ["Br", "2a", 0, 0, 0], ["F", "4h", 0, 0.1609, 0.5], ["F", "8l", 0, 0.3358, 0.2174]]}}, "notes_on_the_results": {"notes": ["The crystal's relaxation began in space group Immm with 9 atoms in the primitive cell, and didn't keep that symmetry.", "Through its 1 Br and 8 F, Np shares edges with 7 Np, and a corner with 1 Np.", "The magnetic order is undecided, since an order that lay near or below parallel spins in rougher runs has no final run on this structure.", "The band gap is indirect, from a point near k = (0.49, 0, −0.32) to a point near k = (0, 0.54, 0). Both edges of the gap belong to the majority spin. The least direct gap within one spin lies at a point near k = (1, 0.41, 0). r²SCAN puts the filled 5f levels of neptunium too high and the empty ones too low, so the real gap may be much wider than r²SCAN's, as it was by 1.5 to 2 eV in our tests of three dioxides. Here k is in the reciprocal axes of the conventional cell."]}, "run_times": {"relaxation_and_ground_state": ["The learned potential PET-OMat, first guess at the structure, which DFT may not use (9 atoms): 7 s on 4 vCPUs (AMD EPYC).", "r²SCAN single point, 8 runs (spin-polarised): from 27 s (9 atoms, 72 k-points) to 68 s (18 atoms, 72 k-points, light settings) on 4 vCPUs (Intel Xeon), summing to 6.5 min.", "r²SCAN single point, 15 runs (spin-polarised): from 14 s (18 atoms, 80 k-points, light settings) to 2.7 min (18 atoms, 180 k-points) on 16 vCPUs, summing to 16 min.", "r²SCAN relaxation, 5 runs (spin-polarised): from 81 s (9 atoms, 288 k-points, 7 steps) to 18 min (18 atoms, 144 k-points, 15 steps) on 16 vCPUs (Intel Xeon), summing to 27 min.", "r²SCAN single point with band energies, 2 runs (9 atoms, 288 k-points, spin-polarised): 80 s (bands at 242 k-points) and 80 s (bands at 44 k-points) on 16 vCPUs (Intel Xeon).", "r²SCAN single point with band energies (9 atoms, 100 k-points, bands at 21 k-points, spin-polarised): 76 s on 4 vCPUs (Intel Xeon).", "r²SCAN+SOC single point with band energies, 2 runs (9 atoms, 100 k-points): 2.3 min (bands at 21 k-points) and 5.2 min (with a search for the band edges over many further k-points) on 16 vCPUs (Intel Xeon).", "Together these used 15 vCPU-hours."]}}